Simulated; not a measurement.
{"formula": "Eu3Pt2", "space_group": "R-3", "property": "Mössbauer parameters", "of": {"nucleus": "151Eu"}, "method": {"name": "r²SCAN", "program": "dft", "known_error": "In our tests its isomer shifts missed 26 measured ones by 1.3 mm/s on average, of a range of 14."}, "notes": ["The parameters are for atoms at rest. Velocities are for the γ ray of 21.54 keV. The coupling is eQVzz, for the ground level's tabulated quadrupole moment Q of +903 mb (Stone, IAEA, INDC(NDS)-0833, 2021). A site's number counts its element's sites in the structure's order.", "The isomer shift is against EuF₃, from the density at the nucleus by a straight line that is fitted to the measured shifts of 26 sites. It spreads the shifts of Eu(II) about half as widely again as they are measured. For Eu(III) it has held only in oxides and a fluoride. Beside Cl and Br, r²SCAN left that ion partly divalent, and its shift 4 mm/s too low. We haven't compared this nucleus's calculated couplings with measured ones.", "Spin–orbit coupling is left out, which can move the gradients at and beside Eu and Pt. In our tests it moved some heavy elements' by next to nothing, and Bi's in Bi₂Se₃ by over half.", "The gradients are those of the magnetic state, whose order, uneven filling of the orbitals or slight distortion can give a site a gradient or an asymmetry that the structure's symmetry forbids.", "In a metal, Eu that is really trivalent or of intermediate valence can come out too nearly divalent, with a shift that is several mm/s too low.", "The remaining notes are on the crystal's structure and ground state.", "r²SCAN puts Eu's filled 4f levels too high, which narrows the gap of a compound of divalent Eu or closes it, and its volume can be 5% too small.", "r²SCAN can choose the wrong magnetic order in a metal."], "caution": "The crystal's structure or ground state is in some doubt; see the notes after the results.", "structure": {"cell": {"a": 8.964, "c": 17.4}, "sites": [["Eu", "3a", 0, 0, 0], ["Eu", "6c", 0, 0, 0.1986], ["Eu", "18f", 0.0078, 0.2608, 0.5933], ["Pt", "18f", 0.0199, 0.6141, 0.569]], "relaxed_in": "r²SCAN", "starting_structure": "a calculated one from the Materials Project"}, "values": {"sites": {"Eu1": {"isomer_shift_mm_per_s": -4.2, "quadrupole_coupling_mm_per_s": 8.66, "Vzz_1e21_V_per_m2": 6.89, "asymmetry": 0, "Vzz_axis": "along c (towards a neighbouring Eu)"}, "Eu2": {"isomer_shift_mm_per_s": -4.1, "quadrupole_coupling_mm_per_s": 11.16, "Vzz_1e21_V_per_m2": 8.88, "asymmetry": 0, "Vzz_axis": "along c"}, "Eu3": {"isomer_shift_mm_per_s": -5.1, "quadrupole_coupling_mm_per_s": 8.3, "Vzz_1e21_V_per_m2": 6.61, "asymmetry": 0.75, "Vzz_axis": "at 72° to its shortest bond (to Pt)"}}, "mean_isomer_shift_mm_per_s": -4.8}, "ground_state": {"method": "r²SCAN", "program": "dft", "energy_above_hull_meV_per_atom": 0, "magnetic_order": "ferromagnetic"}, "notes_on_the_results": {"notes": ["No hyperfine field is given, since in our tests at Eu and Gd its contact part was 3 to 8 times the whole measured field.", "The remaining notes are on the crystal's structure and ground state.", "Spin–orbit coupling takes the ground state's density of states at the Fermi level from 0.69 to 1.60 per eV per atom. So large a change may come from a sharp peak, and is then unreliable."]}, "run_times": {"this_property": ["r²SCAN single point with electric field gradients, 2 runs (15 atoms, spin-polarised): 2.2 min (324 k-points) and 3.1 min (8×8×8 k-mesh) on 16 vCPUs (AMD EPYC)."]}}